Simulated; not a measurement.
{"material": "amorphous Ti₀.₉Y₀.₁O₁.₉₅ on 4H-SiC", "family": "amorphous insulators on GaN and silicon carbide", "design": {"channel": "4H-SiC", "host": "Ti", "guest": "Y", "share": 0.1, "nitrogen": 0}, "what": "one periodic stack of amorphous Ti₀.₉Y₀.₁O₁.₉₅ and 4H-SiC(0001), with two interfaces", "formula": "Ti32Y4C120H24O82Si120", "method": "Quenched from the melt with the learned potential PET-MAD, and partly relaxed in r²SCAN with the channel's inner planes held. The barriers use this stack's line-up, HSE06 edges for the channel, and dielectric-dependent PBE0 edges for the vibrating glass. The channel is two mirrored halves, whose backs are capped with hydrogen and face each other across a gap.", "check_against_measurements": {"summary": "Barriers for holes were compared with 18 photoemission values from three groups, mostly of simple oxides on GaN. A change of insulator within one group's values was 0.63 eV off, against 1.03 eV for predicting no change, but among the metal oxides alone it was hardly better than predicting no change. Barriers for electrons failed the same check (1.6 eV off, no better than no change), and oxynitrides, the interface's own dipole and the other properties are unchecked.", "properties": {"barrier for holes": {"bar": "missed, with an error in a change of 0.63 eV, where 0.5 was allowed and predicting no change gives 1.03", "least_change_taken_as_resolved": "0.65 eV"}}, "failed": {"barrier for electrons": "an error in a change of 1.63 eV, against a bar of 0.50 and 1.60 for predicting no change"}}, "known_limit": "Against 12 measured cases on GaN and SiC, ten of this method's conduction edges were within about 0.8 eV, as often high as low. MgO's was about 3 eV too low, and that of an oxide of Al and Ti 1.5 eV too high. So a change in the barrier for electrons between insulators was no better than predicting none.", "caveats": ["By our own rule, a cell is partly crystallised if its cations' strongest Bragg peak is over half a perfect crystal's. Glassy ones have 0.15 to 0.4 of it, and some lie between.", "The hybrid's gaps of these glasses can miss those of real films by about 2 eV either way. Silica's is 9.9 eV against a measured 8.9 (Afanas'ev and Stesmans, 2000), and MgO's barriers on GaN are 2.3 eV for holes and 0.1 for electrons, against a measured 1.2 and 2.8 (Supardan and colleagues, 2019)."], "quench_ps": 14.1, "partly_crystallised": false, "strongest_bragg_peak_of_the_cations": 0.293, "barriers_ev": {"electrons": -0.622, "holes": 2.145}, "r2scan_gap_at_one_k_point_ev": 1.45, "largest_force_left_ev_angstrom": 0.088, "structure_from_learned_potential": {"lattice_angstrom": [[9.228, 5.328, 0.0], [-9.228, 5.328, 0.0], [0.0, 0.0, 45.592]], "sites_fractional": [["Si", 0.005, 0.5075, 0.6024], ["Si", 0.1659, 0.8365, 0.5994], ["Si", 0.9961, 0.0018, 0.6027], ["Si", 0.1666, 0.3362, 0.6013], ["Si", 0.3342, 0.671, 0.6002], ["Si", 0.3321, 0.17, 0.6012], ["Si", 0.4989, 0.5033, 0.6006], ["Si", 0.6652, 0.8344, 0.6015], ["Si", 0.499, 0.0066, 0.6015], ["Si", 0.6656, 0.3357, 0.6018], ["Si", 0.8352, 0.6739, 0.6024], ["Si", 0.8368, 0.1719, 0.6021], ["C", 0.1683, 0.6701, 0.5862], ["C", 0.3331, 0.0044, 0.5869], ["C", 0.164, 0.1674, 0.588], ["C", 0.3325, 0.503, 0.587], ["C", 0.5008, 0.8386, 0.5879], ["C", 0.4999, 0.3364, 0.5873], ["C", 0.667, 0.669, 0.5874], ["C", 0.8316, 0.0023, 0.588], ["C", 0.669, 0.1707, 0.5879], ["C", 0.8344, 0.5043, 0.5894], ["C", 0.9991, 0.8379, 0.5873], ["C", 0.0013, 0.3386, 0.5879], ["Si", 0.1668, 0.6667, 0.5455], ["Si", 0.3334, 0.001, 0.5458], ["Si", 0.1658, 0.1662, 0.5463], ["Si", 0.3328, 0.5003, 0.5458], ["Si", 0.5003, 0.8345, 0.5461], ["Si", 0.5, 0.3338, 0.546], ["Si", 0.667, 0.667, 0.5461], ["Si", 0.833, 0.0003, 0.5464], ["Si", 0.6673, 0.1673, 0.5463], ["Si", 0.8335, 0.5008, 0.5468], ["Si", 0.9995, 0.8344, 0.5461], ["Si", 0.0002, 0.3344, 0.5463], ["C", 0.1667, 0.5, 0.5322], ["C", 0.3333, 0.8333, 0.5322], ["C", 0.1667, 1.0, 0.5322], ["C", 0.3333, 0.3333, 0.5322], ["C", 0.5, 0.6667, 0.5322], ["C", 0.5, 0.1667, 0.5322], ["C", 0.6667, 0.5, 0.5322], ["C", 0.8333, 0.8333, 0.5322], ["C", 0.6667, 1.0, 0.5322], ["C", 0.8333, 0.3333, 0.5322], ["C", 0.0, 0.6667, 0.5322], ["C", 0.0, 0.1667, 0.5322], ["Si", 0.1667, 0.5, 0.4906], ["Si", 0.3333, 0.8333, 0.4906], ["Si", 0.1667, 1.0, 0.4906], ["Si", 0.3333, 0.3333, 0.4906], ["Si", 0.5, 0.6667, 0.4906], ["Si", 0.5, 0.1667, 0.4906], ["Si", 0.6667, 0.5, 0.4906], ["Si", 0.8333, 0.8333, 0.4906], ["Si", 0.6667, 1.0, 0.4906], ["Si", 0.8333, 0.3333, 0.4906], ["Si", 0.0, 0.6667, 0.4906], ["Si", 0.0, 0.1667, 0.4906], ["C", 0.1667, 0.6667, 0.4768], ["C", 0.3333, 0.0, 0.4768], ["C", 0.1667, 0.1667, 0.4768], ["C", 0.3333, 0.5, 0.4768], ["C", 0.5, 0.8333, 0.4768], ["C", 0.5, 0.3333, 0.4768], ["C", 0.6667, 0.6667, 0.4768], ["C", 0.8333, 0.0, 0.4768], ["C", 0.6667, 0.1667, 0.4768], ["C", 0.8333, 0.5, 0.4768], ["C", 0.0, 0.8333, 0.4768], ["C", 0.0, 0.3333, 0.4768], ["Si", 0.1667, 0.6667, 0.4354], ["Si", 0.3333, 0.0, 0.4354], ["Si", 0.1667, 0.1667, 0.4354], ["Si", 0.3333, 0.5, 0.4354], ["Si", 0.5, 0.8333, 0.4354], ["Si", 0.5, 0.3333, 0.4354], ["Si", 0.6667, 0.6667, 0.4354], ["Si", 0.8333, 0.0, 0.4354], ["Si", 0.6667, 0.1667, 0.4354], ["Si", 0.8333, 0.5, 0.4354], ["Si", 0.0, 0.8333, 0.4354], ["Si", 0.0, 0.3333, 0.4354], ["C", 1.0, 0.5, 0.4217], ["C", 0.1667, 0.8333, 0.4217], ["C", 0.0, 0.0, 0.4217], ["C", 0.1667, 0.3333, 0.4217], ["C", 0.3333, 0.6667, 0.4217], ["C", 0.3333, 0.1667, 0.4217], ["C", 0.5, 0.5, 0.4217], ["C", 0.6667, 0.8333, 0.4217], ["C", 0.5, 1.0, 0.4217], ["C", 0.6667, 0.3333, 0.4217], ["C", 0.8333, 0.6667, 0.4217], ["C", 0.8333, 0.1667, 0.4217], ["Si", 1.0, 0.5, 0.3802], ["Si", 0.1667, 0.8333, 0.3802], ["Si", 0.0, 0.0, 0.3802], ["Si", 0.1667, 0.3333, 0.3802], ["Si", 0.3333, 0.6667, 0.3802], ["Si", 0.3333, 0.1667, 0.3802], ["Si", 0.5, 0.5, 0.3802], ["Si", 0.6667, 0.8333, 0.3802], ["Si", 0.5, 1.0, 0.3802], ["Si", 0.6667, 0.3333, 0.3802], ["Si", 0.8333, 0.6667, 0.3802], ["Si", 0.8333, 0.1667, 0.3802], ["C", 0.1667, 0.6667, 0.3663], ["C", 0.3333, 0.0, 0.3663], ["C", 0.1667, 0.1667, 0.3663], ["C", 0.3333, 0.5, 0.3663], ["C", 0.5, 0.8333, 0.3663], ["C", 0.5, 0.3333, 0.3663], ["C", 0.6667, 0.6667, 0.3663], ["C", 0.8333, 0.0, 0.3663], ["C", 0.6667, 0.1667, 0.3663], ["C", 0.8333, 0.5, 0.3663], ["C", 0.0, 0.8333, 0.3663], ["C", 0.0, 0.3333, 0.3663], ["H", 0.1667, 0.6667, 0.3429], ["H", 0.3333, 0.0, 0.3429], ["H", 0.1667, 0.1667, 0.3429], ["H", 0.3333, 0.5, 0.3429], ["H", 0.5, 0.8333, 0.3429], ["H", 0.5, 0.3333, 0.3429], ["H", 0.6667, 0.6667, 0.3429], ["H", 0.8333, 0.0, 0.3429], ["H", 0.6667, 0.1667, 0.3429], ["H", 0.8333, 0.5, 0.3429], ["H", 0.0, 0.8333, 0.3429], ["H", 0.0, 0.3333, 0.3429], ["Si", 0.9988, 0.501, 0.9995], ["Si", 0.1679, 0.8361, 0.0003], ["Si", 0.9974, 0.0008, 0.9993], ["Si", 0.1633, 0.3323, 0.9997], ["Si", 0.3303, 0.6679, 0.0016], ["Si", 0.3328, 0.1707, 0.9987], ["Si", 0.497, 0.4978, 0.9988], ["Si", 0.661, 0.8278, 0.9987], ["Si", 0.4983, 0.9993, 0.0006], ["Si", 0.6669, 0.3325, 0.9986], ["Si", 0.8378, 0.6678, 0.9985], ["Si", 0.8331, 0.1664, 0.0012], ["C", 0.1648, 0.6676, 0.0142], ["C", 0.3332, 0.0033, 0.0133], ["C", 0.1649, 0.1667, 0.0136], ["C", 0.3316, 0.5, 0.0133], ["C", 0.4987, 0.8327, 0.0142], ["C", 0.5001, 0.3345, 0.013], ["C", 0.6669, 0.6643, 0.0121], ["C", 0.8286, 0.9957, 0.0134], ["C", 0.6654, 0.1657, 0.014], ["C", 0.8327, 0.5, 0.0133], ["C", 0.0007, 0.8357, 0.0132], ["C", 0.9995, 0.3353, 0.0139], ["Si", 0.1661, 0.6666, 0.0554], ["Si", 0.3332, 0.001, 0.055], ["Si", 0.1664, 0.1665, 0.0549], ["Si", 0.333, 0.4997, 0.055], ["Si", 0.5003, 0.8335, 0.0554], ["Si", 0.5002, 0.3338, 0.0546], ["Si", 0.6669, 0.666, 0.0544], ["Si", 0.8321, 0.9986, 0.0549], ["Si", 0.6664, 0.1667, 0.0551], ["Si", 0.833, 0.4999, 0.0547], ["Si", 0.0001, 0.8339, 0.0548], ["Si", 0.0001, 0.334, 0.0552], ["C", 0.1667, 0.5, 0.0689], ["C", 0.3333, 0.8333, 0.0689], ["C", 0.1667, 1.0, 0.0689], ["C", 0.3333, 0.3333, 0.0689], ["C", 0.5, 0.6667, 0.0689], ["C", 0.5, 0.1667, 0.0689], ["C", 0.6667, 0.5, 0.0689], ["C", 0.8333, 0.8333, 0.0689], ["C", 0.6667, 1.0, 0.0689], ["C", 0.8333, 0.3333, 0.0689], ["C", 0.0, 0.6667, 0.0689], ["C", 0.0, 0.1667, 0.0689], ["Si", 0.1667, 0.5, 0.1105], ["Si", 0.3333, 0.8333, 0.1105], ["Si", 0.1667, 1.0, 0.1105], ["Si", 0.3333, 0.3333, 0.1105], ["Si", 0.5, 0.6667, 0.1105], ["Si", 0.5, 0.1667, 0.1105], ["Si", 0.6667, 0.5, 0.1105], ["Si", 0.8333, 0.8333, 0.1105], ["Si", 0.6667, 1.0, 0.1105], ["Si", 0.8333, 0.3333, 0.1105], ["Si", 0.0, 0.6667, 0.1105], ["Si", 0.0, 0.1667, 0.1105], ["C", 0.1667, 0.6667, 0.1243], ["C", 0.3333, 0.0, 0.1243], ["C", 0.1667, 0.1667, 0.1243], ["C", 0.3333, 0.5, 0.1243], ["C", 0.5, 0.8333, 0.1243], ["C", 0.5, 0.3333, 0.1243], ["C", 0.6667, 0.6667, 0.1243], ["C", 0.8333, 0.0, 0.1243], ["C", 0.6667, 0.1667, 0.1243], ["C", 0.8333, 0.5, 0.1243], ["C", 0.0, 0.8333, 0.1243], ["C", 0.0, 0.3333, 0.1243], ["Si", 0.1667, 0.6667, 0.1657], ["Si", 0.3333, 0.0, 0.1657], ["Si", 0.1667, 0.1667, 0.1657], ["Si", 0.3333, 0.5, 0.1657], ["Si", 0.5, 0.8333, 0.1657], ["Si", 0.5, 0.3333, 0.1657], ["Si", 0.6667, 0.6667, 0.1657], ["Si", 0.8333, 0.0, 0.1657], ["Si", 0.6667, 0.1667, 0.1657], ["Si", 0.8333, 0.5, 0.1657], ["Si", 0.0, 0.8333, 0.1657], ["Si", 0.0, 0.3333, 0.1657], ["C", 1.0, 0.5, 0.1794], ["C", 0.1667, 0.8333, 0.1794], ["C", 0.0, 0.0, 0.1794], ["C", 0.1667, 0.3333, 0.1794], ["C", 0.3333, 0.6667, 0.1794], ["C", 0.3333, 0.1667, 0.1794], ["C", 0.5, 0.5, 0.1794], ["C", 0.6667, 0.8333, 0.1794], ["C", 0.5, 1.0, 0.1794], ["C", 0.6667, 0.3333, 0.1794], ["C", 0.8333, 0.6667, 0.1794], ["C", 0.8333, 0.1667, 0.1794], ["Si", 1.0, 0.5, 0.2209], ["Si", 0.1667, 0.8333, 0.2209], ["Si", 0.0, 0.0, 0.2209], ["Si", 0.1667, 0.3333, 0.2209], ["Si", 0.3333, 0.6667, 0.2209], ["Si", 0.3333, 0.1667, 0.2209], ["Si", 0.5, 0.5, 0.2209], ["Si", 0.6667, 0.8333, 0.2209], ["Si", 0.5, 1.0, 0.2209], ["Si", 0.6667, 0.3333, 0.2209], ["Si", 0.8333, 0.6667, 0.2209], ["Si", 0.8333, 0.1667, 0.2209], ["C", 0.1667, 0.6667, 0.2347], ["C", 0.3333, 0.0, 0.2347], ["C", 0.1667, 0.1667, 0.2347], ["C", 0.3333, 0.5, 0.2347], ["C", 0.5, 0.8333, 0.2347], ["C", 0.5, 0.3333, 0.2347], ["C", 0.6667, 0.6667, 0.2347], ["C", 0.8333, 0.0, 0.2347], ["C", 0.6667, 0.1667, 0.2347], ["C", 0.8333, 0.5, 0.2347], ["C", 0.0, 0.8333, 0.2347], ["C", 0.0, 0.3333, 0.2347], ["H", 0.1667, 0.6667, 0.2582], ["H", 0.3333, 0.0, 0.2582], ["H", 0.1667, 0.1667, 0.2582], ["H", 0.3333, 0.5, 0.2582], ["H", 0.5, 0.8333, 0.2582], ["H", 0.5, 0.3333, 0.2582], ["H", 0.6667, 0.6667, 0.2582], ["H", 0.8333, 0.0, 0.2582], ["H", 0.6667, 0.1667, 0.2582], ["H", 0.8333, 0.5, 0.2582], ["H", 0.0, 0.8333, 0.2582], ["H", 0.0, 0.3333, 0.2582], ["O", 0.9139, 0.4, 0.75], ["O", 0.3817, 0.4607, 0.8143], ["Ti", 0.3051, 0.3166, 0.665], ["O", 0.8867, 0.812, 0.81], ["Ti", 0.4131, 0.653, 0.817], ["O", 0.9436, 0.7812, 0.7589], ["O", 0.247, 0.8881, 0.7395], ["Ti", 0.2111, 0.2517, 0.7609], ["O", 0.9426, 0.3161, 0.6963], ["O", 0.6731, 0.6846, 0.6833], ["Y", 0.8327, 0.1746, 0.8688], ["O", 0.2796, 0.8603, 0.6831], ["O", 0.163, 0.1982, 0.9169], ["O", 0.133, 0.3691, 0.7487], ["Ti", 0.7572, 0.7753, 0.7743], ["O", 0.8214, 0.0072, 0.6878], ["O", 0.4874, 0.8919, 0.7432], ["O", 0.1288, 0.0773, 0.7433], ["O", 0.8731, 0.1459, 0.9131], ["Ti", 0.7689, 0.2643, 0.7163], ["Ti", 0.51, 0.4518, 0.7836], ["O", 0.2366, 0.6531, 0.747], ["O", 0.8922, 0.5755, 0.9065], ["O", 0.3773, 0.6697, 0.8577], ["Ti", 0.3299, 0.8152, 0.7754], ["O", 0.0901, 0.2232, 0.7975], ["Ti", 0.5682, 0.2974, 0.8748], ["O", 0.4683, 0.0397, 0.7886], ["O", 0.1387, 0.2123, 0.6852], ["Ti", 0.9617, 0.181, 0.6705], ["O", 0.1747, 0.83, 0.9643], ["O", 0.3385, 0.6797, 0.637], ["O", 0.347, 0.4935, 0.9144], ["O", 0.5911, 0.6586, 0.7954], ["Ti", 0.6452, 0.0316, 0.7793], ["O", 0.6887, 0.5808, 0.7547], ["O", 0.334, 0.6788, 0.9647], ["Ti", 0.3391, 0.3118, 0.9329], ["O", 0.0175, 0.6851, 0.8474], ["O", 0.2435, 0.6141, 0.8009], ["Ti", 0.0917, 0.4958, 0.7257], ["O", 0.3878, 0.2227, 0.8486], ["O", 0.3408, 0.1815, 0.6372], ["O", 0.7189, 0.4051, 0.7216], ["Ti", 0.9999, 0.6544, 0.94], ["O", 0.9845, 0.8581, 0.6943], ["Ti", 0.5156, 0.178, 0.6609], ["O", 0.6323, 0.3857, 0.7929], ["O", 0.8455, 0.6999, 0.6382], ["Ti", 0.8591, 0.8348, 0.6655], ["O", 0.6559, 0.8151, 0.6374], ["Y", 0.6712, 0.1619, 0.9362], ["O", 0.7175, 0.4537, 0.8543], ["Ti", 0.0061, 0.1623, 0.9408], ["O", 0.9889, 0.0113, 0.9634], ["O", 0.6282, 0.7961, 0.963], ["O", 0.1539, 0.3225, 0.9638], ["Ti", 0.4662, 0.6579, 0.9422], ["O", 0.4742, 0.496, 0.9623], ["O", 0.9178, 0.0589, 0.8456], ["Ti", 0.6596, 0.9285, 0.7159], ["O", 0.3894, 0.4965, 0.6855], ["O", 0.4838, 0.5067, 0.6363], ["O", 0.626, 0.9667, 0.867], ["Ti", 0.2614, 0.2591, 0.8289], ["O", 0.625, 0.1535, 0.6907], ["O", 0.732, 0.1047, 0.7406], ["O", 0.9996, 0.6291, 0.7229], ["O", 0.1552, 0.0463, 0.8237], ["Ti", 0.3337, 0.8516, 0.936], ["O", 0.9755, 0.9952, 0.639], ["Ti", 0.015, 0.7421, 0.81], ["O", 0.3428, 0.2442, 0.7902], ["O", 0.8438, 0.1694, 0.9658], ["O", 0.499, 0.7996, 0.6923], ["O", 0.5827, 0.1818, 0.8393], ["O", 0.7661, 0.2062, 0.7957], ["O", 0.4441, 0.7707, 0.9141], ["O", 0.4027, 0.4069, 0.7485], ["Ti", 0.3603, 0.0502, 0.822], ["O", 0.4929, 0.027, 0.6368], ["Ti", 0.9666, 0.0214, 0.8132], ["O", 0.2074, 0.8562, 0.7986], ["Ti", 0.0801, 0.8893, 0.7307], ["O", 0.4462, 0.281, 0.685], ["O", 0.7884, 0.9636, 0.7876], ["Ti", 0.1879, 0.6941, 0.6565], ["O", 0.0323, 0.5333, 0.6378], ["Y", 0.5624, 0.4822, 0.7121], ["O", 0.4941, 0.833, 0.7979], ["O", 0.1692, 0.3281, 0.6371], ["Ti", 0.8604, 0.5536, 0.7498], ["Ti", 0.514, 0.6663, 0.6638], ["O", 0.3357, 0.1895, 0.963], ["O", 0.4907, 0.9895, 0.9647], ["Ti", 0.7199, 0.3328, 0.8202], ["Ti", 0.2461, 0.4996, 0.8808], ["O", 0.1741, 0.7431, 0.9155], ["O", 0.9036, 0.3778, 0.8382], ["O", 0.6492, 0.3223, 0.6379], ["O", 0.4731, 0.3195, 0.9061], ["O", 0.935, 0.5662, 0.7913], ["O", 0.8675, 0.6775, 0.963], ["O", 0.203, 0.3497, 0.8572], ["O", 0.1632, 0.8253, 0.6347], ["O", 0.6693, 0.3219, 0.9635], ["O", 0.1974, 0.5996, 0.6926], ["Ti", 0.9273, 0.5277, 0.8705], ["Ti", 0.4501, 0.8782, 0.877], ["O", 0.0053, 0.5177, 0.9634], ["O", 0.8575, 0.1814, 0.6377], ["O", 0.4389, 0.9963, 0.9085], ["O", 0.0686, 0.4792, 0.8841], ["Y", 0.0234, 0.3961, 0.7924], ["Ti", 0.3297, 0.7913, 0.7131], ["O", 0.3512, 0.9291, 0.8489], ["O", 0.707, 0.8258, 0.738], ["O", 0.7005, 0.2614, 0.8923]]}, "structure_after_r2scan": {"lattice_angstrom": [[9.228, 5.328, 0.0], [-9.228, 5.328, 0.0], [0.0, 0.0, 45.592]], "sites_fractional": [["Si", 0.004, 0.5048, 0.6022], ["Si", 0.168, 0.8344, 0.6002], ["Si", 0.9968, 0.9998, 0.6024], ["Si", 0.1654, 0.3324, 0.6016], ["Si", 0.3337, 0.6685, 0.6006], ["Si", 0.3333, 0.1678, 0.6008], ["Si", 0.4985, 0.5004, 0.6003], ["Si", 0.6644, 0.8311, 0.6014], ["Si", 0.499, 0.0037, 0.6013], ["Si", 0.6667, 0.3341, 0.601], ["Si", 0.8347, 0.6708, 0.6017], ["Si", 0.8361, 0.1686, 0.6018], ["C", 0.1681, 0.6679, 0.5866], ["C", 0.3331, 0.002, 0.587], ["C", 0.1647, 0.1656, 0.588], ["C", 0.3314, 0.5003, 0.5874], ["C", 0.5002, 0.8359, 0.5881], ["C", 0.5004, 0.3346, 0.5872], ["C", 0.6665, 0.6664, 0.5872], ["C", 0.8314, 0.9994, 0.588], ["C", 0.6688, 0.1683, 0.5878], ["C", 0.8348, 0.5024, 0.589], ["C", 0.0009, 0.8361, 0.5878], ["C", 0.0011, 0.3364, 0.5881], ["Si", 0.1669, 0.6664, 0.5456], ["Si", 0.3331, 0.0003, 0.5458], ["Si", 0.1659, 0.1659, 0.5462], ["Si", 0.3324, 0.4998, 0.5459], ["Si", 0.5001, 0.834, 0.5461], ["Si", 0.5001, 0.3336, 0.5458], ["Si", 0.6668, 0.6665, 0.5459], ["Si", 0.8328, 0.9996, 0.5463], ["Si", 0.6672, 0.1667, 0.5462], ["Si", 0.8336, 0.5004, 0.5465], ["Si", 0.0001, 0.8342, 0.5461], ["Si", 0.0003, 0.3342, 0.5463], ["C", 0.1667, 0.5, 0.5322], ["C", 0.3333, 0.8333, 0.5322], ["C", 0.1667, 1.0, 0.5322], ["C", 0.3333, 0.3333, 0.5322], ["C", 0.5, 0.6667, 0.5322], ["C", 0.5, 0.1667, 0.5322], ["C", 0.6667, 0.5, 0.5322], ["C", 0.8333, 0.8333, 0.5322], ["C", 0.6667, 1.0, 0.5322], ["C", 0.8333, 0.3333, 0.5322], ["C", 0.0, 0.6667, 0.5322], ["C", 0.0, 0.1667, 0.5322], ["Si", 0.1667, 0.5, 0.4906], ["Si", 0.3333, 0.8333, 0.4906], ["Si", 0.1667, 1.0, 0.4906], ["Si", 0.3333, 0.3333, 0.4906], ["Si", 0.5, 0.6667, 0.4906], ["Si", 0.5, 0.1667, 0.4906], ["Si", 0.6667, 0.5, 0.4906], ["Si", 0.8333, 0.8333, 0.4906], ["Si", 0.6667, 1.0, 0.4906], ["Si", 0.8333, 0.3333, 0.4906], ["Si", 0.0, 0.6667, 0.4906], ["Si", 0.0, 0.1667, 0.4906], ["C", 0.1667, 0.6667, 0.4768], ["C", 0.3333, 0.0, 0.4768], ["C", 0.1667, 0.1667, 0.4768], ["C", 0.3333, 0.5, 0.4768], ["C", 0.5, 0.8333, 0.4768], ["C", 0.5, 0.3333, 0.4768], ["C", 0.6667, 0.6667, 0.4768], ["C", 0.8333, 0.0, 0.4768], ["C", 0.6667, 0.1667, 0.4768], ["C", 0.8333, 0.5, 0.4768], ["C", 0.0, 0.8333, 0.4768], ["C", 0.0, 0.3333, 0.4768], ["Si", 0.1667, 0.6667, 0.4354], ["Si", 0.3333, 0.0, 0.4354], ["Si", 0.1667, 0.1667, 0.4354], ["Si", 0.3333, 0.5, 0.4354], ["Si", 0.5, 0.8333, 0.4354], ["Si", 0.5, 0.3333, 0.4354], ["Si", 0.6667, 0.6667, 0.4354], ["Si", 0.8333, 0.0, 0.4354], ["Si", 0.6667, 0.1667, 0.4354], ["Si", 0.8333, 0.5, 0.4354], ["Si", 0.0, 0.8333, 0.4354], ["Si", 0.0, 0.3333, 0.4354], ["C", 1.0, 0.5, 0.4217], ["C", 0.1667, 0.8333, 0.4217], ["C", 0.0, 0.0, 0.4217], ["C", 0.1667, 0.3333, 0.4217], ["C", 0.3333, 0.6667, 0.4217], ["C", 0.3333, 0.1667, 0.4217], ["C", 0.5, 0.5, 0.4217], ["C", 0.6667, 0.8333, 0.4217], ["C", 0.5, 1.0, 0.4217], ["C", 0.6667, 0.3333, 0.4217], ["C", 0.8333, 0.6667, 0.4217], ["C", 0.8333, 0.1667, 0.4217], ["Si", 1.0, 0.5, 0.3802], ["Si", 0.1667, 0.8333, 0.3802], ["Si", 0.0, 0.0, 0.3802], ["Si", 0.1667, 0.3333, 0.3802], ["Si", 0.3333, 0.6667, 0.3802], ["Si", 0.3333, 0.1667, 0.3802], ["Si", 0.5, 0.5, 0.3802], ["Si", 0.6667, 0.8333, 0.3802], ["Si", 0.5, 1.0, 0.3802], ["Si", 0.6667, 0.3333, 0.3802], ["Si", 0.8333, 0.6667, 0.3802], ["Si", 0.8333, 0.1667, 0.3802], ["C", 0.1667, 0.6667, 0.3663], ["C", 0.3333, 0.0, 0.3663], ["C", 0.1667, 0.1667, 0.3663], ["C", 0.3333, 0.5, 0.3663], ["C", 0.5, 0.8333, 0.3663], ["C", 0.5, 0.3333, 0.3663], ["C", 0.6667, 0.6667, 0.3663], ["C", 0.8333, 0.0, 0.3663], ["C", 0.6667, 0.1667, 0.3663], ["C", 0.8333, 0.5, 0.3663], ["C", 0.0, 0.8333, 0.3663], ["C", 0.0, 0.3333, 0.3663], ["H", 0.1667, 0.6667, 0.3429], ["H", 0.3333, 0.0, 0.3429], ["H", 0.1667, 0.1667, 0.3429], ["H", 0.3333, 0.5, 0.3429], ["H", 0.5, 0.8333, 0.3429], ["H", 0.5, 0.3333, 0.3429], ["H", 0.6667, 0.6667, 0.3429], ["H", 0.8333, 0.0, 0.3429], ["H", 0.6667, 0.1667, 0.3429], ["H", 0.8333, 0.5, 0.3429], ["H", 0.0, 0.8333, 0.3429], ["H", 0.0, 0.3333, 0.3429], ["Si", 0.9996, 0.4993, 0.0002], ["Si", 0.1691, 0.8341, 0.0004], ["Si", 0.9981, 0.9988, 0.9997], ["Si", 0.163, 0.3299, 0.9996], ["Si", 0.331, 0.6656, 0.0017], ["Si", 0.3331, 0.1682, 0.999], ["Si", 0.4974, 0.4947, 0.9992], ["Si", 0.661, 0.8254, 0.9989], ["Si", 0.4988, 0.9976, 0.0005], ["Si", 0.6674, 0.3303, 0.9986], ["Si", 0.8388, 0.666, 0.9988], ["Si", 0.8341, 0.1649, 0.0012], ["C", 0.1658, 0.6659, 0.0143], ["C", 0.3339, 0.0015, 0.0133], ["C", 0.1655, 0.1651, 0.0135], ["C", 0.3318, 0.4978, 0.0132], ["C", 0.499, 0.8311, 0.0141], ["C", 0.5007, 0.3321, 0.013], ["C", 0.6675, 0.6624, 0.0121], ["C", 0.8291, 0.9941, 0.0132], ["C", 0.6661, 0.1639, 0.0138], ["C", 0.8329, 0.4982, 0.0133], ["C", 0.0017, 0.8341, 0.0132], ["C", 1.0, 0.3335, 0.014], ["Si", 0.1663, 0.6664, 0.0555], ["Si", 0.3333, 0.0007, 0.055], ["Si", 0.1665, 0.1662, 0.0549], ["Si", 0.3328, 0.4991, 0.055], ["Si", 0.5003, 0.8332, 0.0553], ["Si", 0.5003, 0.3333, 0.0547], ["Si", 0.6671, 0.6656, 0.0545], ["Si", 0.8319, 0.9982, 0.0549], ["Si", 0.6664, 0.1662, 0.0551], ["Si", 0.8329, 0.4995, 0.0548], ["Si", 0.0004, 0.8337, 0.0549], ["Si", 0.0001, 0.3337, 0.0553], ["C", 0.1667, 0.5, 0.0689], ["C", 0.3333, 0.8333, 0.0689], ["C", 0.1667, 1.0, 0.0689], ["C", 0.3333, 0.3333, 0.0689], ["C", 0.5, 0.6667, 0.0689], ["C", 0.5, 0.1667, 0.0689], ["C", 0.6667, 0.5, 0.0689], ["C", 0.8333, 0.8333, 0.0689], ["C", 0.6667, 1.0, 0.0689], ["C", 0.8333, 0.3333, 0.0689], ["C", 0.0, 0.6667, 0.0689], ["C", 0.0, 0.1667, 0.0689], ["Si", 0.1667, 0.5, 0.1105], ["Si", 0.3333, 0.8333, 0.1105], ["Si", 0.1667, 1.0, 0.1105], ["Si", 0.3333, 0.3333, 0.1105], ["Si", 0.5, 0.6667, 0.1105], ["Si", 0.5, 0.1667, 0.1105], ["Si", 0.6667, 0.5, 0.1105], ["Si", 0.8333, 0.8333, 0.1105], ["Si", 0.6667, 1.0, 0.1105], ["Si", 0.8333, 0.3333, 0.1105], ["Si", 0.0, 0.6667, 0.1105], ["Si", 0.0, 0.1667, 0.1105], ["C", 0.1667, 0.6667, 0.1243], ["C", 0.3333, 0.0, 0.1243], ["C", 0.1667, 0.1667, 0.1243], ["C", 0.3333, 0.5, 0.1243], ["C", 0.5, 0.8333, 0.1243], ["C", 0.5, 0.3333, 0.1243], ["C", 0.6667, 0.6667, 0.1243], ["C", 0.8333, 0.0, 0.1243], ["C", 0.6667, 0.1667, 0.1243], ["C", 0.8333, 0.5, 0.1243], ["C", 0.0, 0.8333, 0.1243], ["C", 0.0, 0.3333, 0.1243], ["Si", 0.1667, 0.6667, 0.1657], ["Si", 0.3333, 0.0, 0.1657], ["Si", 0.1667, 0.1667, 0.1657], ["Si", 0.3333, 0.5, 0.1657], ["Si", 0.5, 0.8333, 0.1657], ["Si", 0.5, 0.3333, 0.1657], ["Si", 0.6667, 0.6667, 0.1657], ["Si", 0.8333, 0.0, 0.1657], ["Si", 0.6667, 0.1667, 0.1657], ["Si", 0.8333, 0.5, 0.1657], ["Si", 0.0, 0.8333, 0.1657], ["Si", 0.0, 0.3333, 0.1657], ["C", 1.0, 0.5, 0.1794], ["C", 0.1667, 0.8333, 0.1794], ["C", 0.0, 0.0, 0.1794], ["C", 0.1667, 0.3333, 0.1794], ["C", 0.3333, 0.6667, 0.1794], ["C", 0.3333, 0.1667, 0.1794], ["C", 0.5, 0.5, 0.1794], ["C", 0.6667, 0.8333, 0.1794], ["C", 0.5, 1.0, 0.1794], ["C", 0.6667, 0.3333, 0.1794], ["C", 0.8333, 0.6667, 0.1794], ["C", 0.8333, 0.1667, 0.1794], ["Si", 1.0, 0.5, 0.2209], ["Si", 0.1667, 0.8333, 0.2209], ["Si", 0.0, 0.0, 0.2209], ["Si", 0.1667, 0.3333, 0.2209], ["Si", 0.3333, 0.6667, 0.2209], ["Si", 0.3333, 0.1667, 0.2209], ["Si", 0.5, 0.5, 0.2209], ["Si", 0.6667, 0.8333, 0.2209], ["Si", 0.5, 1.0, 0.2209], ["Si", 0.6667, 0.3333, 0.2209], ["Si", 0.8333, 0.6667, 0.2209], ["Si", 0.8333, 0.1667, 0.2209], ["C", 0.1667, 0.6667, 0.2347], ["C", 0.3333, 0.0, 0.2347], ["C", 0.1667, 0.1667, 0.2347], ["C", 0.3333, 0.5, 0.2347], ["C", 0.5, 0.8333, 0.2347], ["C", 0.5, 0.3333, 0.2347], ["C", 0.6667, 0.6667, 0.2347], ["C", 0.8333, 0.0, 0.2347], ["C", 0.6667, 0.1667, 0.2347], ["C", 0.8333, 0.5, 0.2347], ["C", 0.0, 0.8333, 0.2347], ["C", 0.0, 0.3333, 0.2347], ["H", 0.1667, 0.6667, 0.2582], ["H", 0.3333, 0.0, 0.2582], ["H", 0.1667, 0.1667, 0.2582], ["H", 0.3333, 0.5, 0.2582], ["H", 0.5, 0.8333, 0.2582], ["H", 0.5, 0.3333, 0.2582], ["H", 0.6667, 0.6667, 0.2582], ["H", 0.8333, 0.0, 0.2582], ["H", 0.6667, 0.1667, 0.2582], ["H", 0.8333, 0.5, 0.2582], ["H", 0.0, 0.8333, 0.2582], ["H", 0.0, 0.3333, 0.2582], ["O", 0.9311, 0.383, 0.7475], ["O", 0.3876, 0.4274, 0.8148], ["Ti", 0.3131, 0.3094, 0.6647], ["O", 0.8881, 0.7823, 0.8068], ["Ti", 0.4095, 0.6169, 0.817], ["O", 0.9426, 0.7555, 0.7536], ["O", 0.257, 0.8548, 0.7443], ["Ti", 0.2176, 0.2127, 0.7577], ["O", 0.9544, 0.2982, 0.6945], ["O", 0.6718, 0.6801, 0.683], ["Y", 0.8201, 0.1369, 0.8679], ["O", 0.2385, 0.8294, 0.6897], ["O", 0.1662, 0.1917, 0.9169], ["O", 0.1407, 0.3351, 0.7455], ["Ti", 0.755, 0.7422, 0.7722], ["O", 0.8276, 0.9904, 0.6861], ["O", 0.4964, 0.8695, 0.7459], ["O", 0.1458, 0.0407, 0.7401], ["O", 0.87, 0.1247, 0.9129], ["Ti", 0.78, 0.2473, 0.714], ["Ti", 0.5101, 0.4192, 0.783], ["O", 0.2522, 0.6216, 0.7459], ["O", 0.9003, 0.5684, 0.9073], ["O", 0.3682, 0.6332, 0.8576], ["Ti", 0.323, 0.7753, 0.7763], ["O", 0.0863, 0.1858, 0.7943], ["Ti", 0.5714, 0.2678, 0.8741], ["O", 0.4617, 0.0055, 0.791], ["O", 0.1491, 0.1985, 0.6846], ["Ti", 0.9757, 0.1659, 0.6662], ["O", 0.1767, 0.8255, 0.9643], ["O", 0.3356, 0.6728, 0.6377], ["O", 0.3532, 0.4793, 0.9137], ["O", 0.584, 0.6274, 0.7928], ["Ti", 0.634, 0.9916, 0.7773], ["O", 0.6927, 0.5491, 0.7553], ["O", 0.3349, 0.6723, 0.9646], ["Ti", 0.3444, 0.2998, 0.932], ["O", 0.9934, 0.6351, 0.8483], ["O", 0.2406, 0.5726, 0.8], ["Ti", 0.1047, 0.4604, 0.7235], ["O", 0.3941, 0.1879, 0.8457], ["O", 0.3452, 0.1787, 0.6369], ["O", 0.7374, 0.3961, 0.7196], ["Ti", 0.0078, 0.6558, 0.9416], ["O", 0.9782, 0.8335, 0.6924], ["Ti", 0.5243, 0.1778, 0.6596], ["O", 0.6237, 0.3519, 0.7954], ["O", 0.8447, 0.6934, 0.6374], ["Ti", 0.8565, 0.8252, 0.6649], ["O", 0.6528, 0.8078, 0.6373], ["Y", 0.6777, 0.1606, 0.9363], ["O", 0.7064, 0.4216, 0.8537], ["Ti", 0.0065, 0.1557, 0.941], ["O", 0.9899, 0.0068, 0.9636], ["O", 0.6266, 0.7903, 0.9631], ["O", 0.1512, 0.318, 0.9637], ["Ti", 0.4679, 0.6475, 0.9429], ["O", 0.4749, 0.4885, 0.9625], ["O", 0.9185, 0.0364, 0.843], ["Ti", 0.672, 0.9087, 0.7139], ["O", 0.3956, 0.487, 0.6862], ["O", 0.4818, 0.4998, 0.6362], ["O", 0.6259, 0.9216, 0.867], ["Ti", 0.2627, 0.2269, 0.8283], ["O", 0.6348, 0.1502, 0.6885], ["O", 0.7357, 0.0807, 0.7376], ["O", 0.0192, 0.6198, 0.7219], ["O", 0.1523, 0.0151, 0.8229], ["Ti", 0.3414, 0.8464, 0.9356], ["O", 0.9789, 0.9967, 0.6391], ["Ti", 0.0048, 0.6986, 0.8122], ["O", 0.3372, 0.2118, 0.7888], ["O", 0.8463, 0.1673, 0.9656], ["O", 0.4984, 0.7951, 0.6922], ["O", 0.6073, 0.1492, 0.8443], ["O", 0.7584, 0.1769, 0.7919], ["O", 0.4401, 0.7531, 0.9141], ["O", 0.4098, 0.3705, 0.7466], ["Ti", 0.3411, 0.0041, 0.8214], ["O", 0.4931, 0.021, 0.6369], ["Ti", 0.9625, 0.9924, 0.8107], ["O", 0.1988, 0.81, 0.8011], ["Ti", 0.0887, 0.8452, 0.726], ["O", 0.4547, 0.2753, 0.6848], ["O", 0.7813, 0.932, 0.7862], ["Ti", 0.1801, 0.6814, 0.6575], ["O", 0.0282, 0.5281, 0.6382], ["Y", 0.5736, 0.4729, 0.7114], ["O", 0.4876, 0.7993, 0.7997], ["O", 0.1628, 0.3164, 0.6378], ["Ti", 0.8735, 0.5367, 0.7478], ["Ti", 0.5104, 0.6569, 0.663], ["O", 0.3359, 0.1828, 0.9631], ["O", 0.4927, 0.9877, 0.9644], ["Ti", 0.72, 0.2913, 0.8197], ["Ti", 0.2413, 0.4657, 0.8805], ["O", 0.181, 0.7424, 0.9157], ["O", 0.9011, 0.3386, 0.8361], ["O", 0.6557, 0.3233, 0.6373], ["O", 0.4737, 0.292, 0.9051], ["O", 0.9326, 0.5354, 0.7897], ["O", 0.8712, 0.6753, 0.9632], ["O", 0.2035, 0.3161, 0.8566], ["O", 0.1739, 0.8233, 0.6357], ["O", 0.6705, 0.3182, 0.9635], ["O", 0.2078, 0.5831, 0.6917], ["Ti", 0.9068, 0.4808, 0.8752], ["Ti", 0.4511, 0.8511, 0.8772], ["O", 0.009, 0.5164, 0.9638], ["O", 0.857, 0.1734, 0.6375], ["O", 0.4585, 0.9882, 0.9069], ["O", 0.0644, 0.4483, 0.8852], ["Y", 0.0176, 0.3566, 0.7906], ["Ti", 0.3282, 0.7682, 0.7149], ["O", 0.3468, 0.8988, 0.85], ["O", 0.7057, 0.7942, 0.7364], ["O", 0.7364, 0.2756, 0.8928]]}, "definitions": "The barrier for holes is the channel's valence edge less the insulator's, and that for electrons is the insulator's conduction edge less the channel's. By our own rule, the glass's valence edge passes over one filled level for every 20 anions, which in oxides usually puts it 0.2 to 0.7 eV under the highest, and with nitrogen can put it further. Its conduction edge passes over up to as many empty levels that are spread over fewer than ten atoms.", "run_times": ["r²SCAN and HSE06 on the channel's crystal (8 atoms): 8 s on 16 vCPUs (Intel Xeon).", "melt, quench and vibrations of the glass with PET-MAD, 6 runs (106 atoms): 1,101 to 1,842 s each on 4 vCPUs (AMD EPYC, Intel Xeon).", "r²SCAN relaxation of the glass in the DFT code, 6 runs (106 atoms): 194 to 820 s each on 16 vCPUs (Intel Xeon).", "levels of the glass in the DFT code, once with HSE06 and twice with dielectric-dependent PBE0, 6 runs (106 atoms): 251 to 844 s each on 16 vCPUs (AMD EPYC, Intel Xeon).", "melt and quench of the insulator on the channel with PET-MAD, 10 runs (286 atoms): 835 to 1,881 s each on 16 vCPUs (AMD EPYC, Intel Xeon).", "r²SCAN relaxation of the stack in the DFT code, 10 runs (382 atoms): 216 to 406 s each on 16 vCPUs (AMD EPYC, Intel Xeon)."]}